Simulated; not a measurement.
{"formula": "W2Ru3Ir3", "space_group": "Pm", "property": "relaxed structure and formation energy", "method": {"name": "r²SCAN", "program": "dft", "known_error": "On alloys and other crystals with few anions or none in our tests, it missed measured formation enthalpies by 0.05 eV per atom and volumes by 1.5% on average. Its competing phases and elements may have used any of our builds. Put on one zero, their energies agreed within 0.13 meV per atom in nine of ten, but about one magnetic run in fifty ended in another state."}, "notes": ["A learned potential took the relaxation's first steps, and DFT finished it. No distortion of lower symmetry was looked for, except any that an order of spins or orbitals brings, so the crystal may be unstable against one.", "The values with spin–orbit coupling rest on a further run, with no atom moved. All the others leave it out.", "The hull is built from a list of measured and predicted phases of these elements, in the same method. Most of those were relaxed by a learned potential and then loosely by DFT, which in a few left the potential's cell as it was.", "In our tests the cohesive energies of 22 transition metals missed by 0.4 eV per atom on average, and a compound carries its elements' errors in proportion.", "The states at the Fermi level are averaged over about 0.1 eV.", "A label such as W1 counts that element's sites, in the structure's order.", "The formation energy is relative to bcc W, hcp Ru and fcc Ir.", "Our list of phases has no other structure of this formula, so none was compared."], "values": {"formation_energy_eV_per_atom": -0.305, "energy_above_hull_meV_per_atom": 0, "cohesive_energy_eV_per_atom": 7.33, "band_gap_eV": 0.0, "states_at_fermi_level_per_eV_per_atom": 0.41, "unenhanced_sommerfeld_coefficient_mJ_per_K2_per_mol_of_atoms": 0.97, "density_g_per_cm3": 18.23, "volume_Å3_per_atom": 14.21, "magnetic_order": "none", "formation_energy_with_spin_orbit_eV_per_atom": -0.302, "band_gap_with_spin_orbit_eV": 0.0, "states_at_fermi_level_with_spin_orbit_per_eV_per_atom": 0.42, "dimensions_of_bonding": 3, "is_polar": true, "nearest_neighbours_Å": {"Ru–Ir": 2.68, "Ru–Ru": 2.68, "W–Ru": 2.69}, "neighbours": {"W1 and W2": "6 Ru at 2.69 to 2.77 Å and 6 Ir at 2.70 to 2.77 Å [anticuboctahedron]", "Ru1": "6 Ir at 2.68 to 2.76 Å, 4 W (2 at 2.70, 1 at 2.72 and 1 at 2.74 Å) and 2 Ru at 2.74 and 2.75 Å [anticuboctahedron]", "Ru2": "4 Ru (2 at 2.68, 1 at 2.74 and 1 at 2.75 Å), 4 W (2 at 2.69, 1 at 2.71 and 1 at 2.77 Å) and 4 Ir (3 at 2.71 and 1 at 2.75 Å) [anticuboctahedron]", "Ru3": "2 Ru at 2.68 Å, 4 W (2 at 2.69, 1 at 2.71 and 1 at 2.76 Å) and 6 Ir at 2.70 to 2.75 Å [anticuboctahedron]", "Ir1 and Ir3": "6 Ru at 2.69 to 2.76 Å, 2 Ir at 2.70 to 2.75 Å and 4 W at 2.70 to 2.77 Å [anticuboctahedron]", "Ir2": "4 Ru (2 at 2.68, 1 at 2.74 and 1 at 2.75 Å), 4 Ir (2 at 2.70, 1 at 2.71 and 1 at 2.75 Å) and 4 W (2 at 2.71, 1 at 2.72 and 1 at 2.77 Å) [anticuboctahedron]"}, "shortest_distances_of_other_pairs_Å": {"W–W": 3.81}, "lowest_mixture_of_other_formulas": [{"formula": "WRu2Ir", "space_group": "Cmcm", "share_of_atoms": 0.5, "formation_energy_eV_per_atom": -0.241, "structure_is_by_analogy": true}, {"formula": "WRuIr2", "space_group": "Cmcm", "share_of_atoms": 0.5, "formation_energy_eV_per_atom": -0.359, "structure_is_by_analogy": true}], "energy_above_that_mixture_meV_per_atom": -5}, "structure": {"cell": {"a": 5.466, "b": 4.367, "c": 5.484, "beta": 119.74}, "sites": [["W", "1a", 0, 0, 0], ["W", "1b", 0.3325, 0.5, 0.6722], ["Ru", "1a", 0.5013, 0, 0.0058], ["Ru", "1a", 1, 0, 0.5057], ["Ru", "1b", 0.8356, 0.5, 0.6695], ["Ir", "1a", 0.5024, 0, 0.5039], ["Ir", "1b", 0.3366, 0.5, 0.1701], ["Ir", "1b", 0.8333, 0.5, 0.1703]], "relaxed_in": "r²SCAN", "before_relaxation": {"source": "a calculated one from the Open Quantum Materials Database", "space_group": "Pm", "cell": {"a": 5.505, "b": 4.399, "c": 5.52, "beta": 119.78}, "sites": [["W", "1a", 0, 0, 0], ["W", "1b", 0.3331, 0.5, 0.6701], ["Ru", "1a", 0.5015, 0, 0.0042], ["Ru", "1a", 0.9998, 0, 0.5039], ["Ru", "1b", 0.8357, 0.5, 0.668], ["Ir", "1a", 0.5034, 0, 0.5021], ["Ir", "1b", 0.3369, 0.5, 0.1687], ["Ir", "1b", 0.8329, 0.5, 0.1698]]}}, "notes_on_the_results": {"notes": ["The relaxed crystal is itself among the listed phases, one from OQMD.", "No lower state came from starting with parallel spins."]}, "run_times": {"relaxation_and_ground_state": ["The learned potential PET-MAD, first guess at the structure, which DFT may not use (8 atoms): 10 s on 4 vCPUs (Intel Xeon).", "r²SCAN single point, 4 runs (8 atoms): from 14 s (288 k-points, light settings) to 30 s (288 k-points, spin-polarised, light settings) on 4 vCPUs (AMD EPYC), summing to 89 s.", "r²SCAN single point (8 atoms, 768 k-points): 19 s on 16 vCPUs (AMD EPYC).", "r²SCAN relaxation, 2 runs (8 atoms): 17 s (320 k-points, 6 steps) and 24 s (768 k-points, 4 steps) on 16 vCPUs (AMD EPYC).", "r²SCAN single point with band energies (8 atoms, 441 k-points, bands at 542 k-points): 20 s on 16 vCPUs (AMD EPYC).", "r²SCAN single point with density of states (8 atoms, 189 k-points, 1,512-point k-mesh for the density of states): 15 s on 16 vCPUs (AMD EPYC).", "r²SCAN+SOC single point with density of states (8 atoms, 189 k-points, 1,512-point k-mesh for the density of states): 44 s on 16 vCPUs (AMD EPYC).", "Together these used 44 vCPU-minutes."]}}